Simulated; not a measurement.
{"formula": "TaCrSi", "space_group": "Pnma", "property": "magnetic ground state among collinear orders", "method": {"name": "r²SCAN", "program": "dft", "known_error": "On metals of V to Ni other than oxides and halides in our tests, it told rightly whether a magnet has a net moment or is an antiferromagnet in 82 of 96, made strong magnets' net moments 14% too large on average, and gave moments to 13 of 22 that have no magnetic order. Its competing phases and elements may have used any of our builds. Put on one zero, their energies agreed within 0.13 meV per atom in nine of ten, but about one magnetic run in fifty ended in another state."}, "notes": ["The moments are spins alone, and a site's is that within a sphere whose radius is about 0.4 of its atom's shortest bond.", "The values with spin–orbit coupling rest on a further run, with no atom moved and the spins started along c. All the others leave it out.", "Plain r²SCAN's moments in the antiferromagnetic metals that we tested were about right where the measured ones are large, but 1 to 2 μB too high where those are about 2 μB or less. Plain r²SCAN also gives moments, small or large, to many metals that have no magnetic order."], "caution": "Some of these results are doubtful; see the notes after them.", "values": {"magnetic_order": "antiferromagnetic", "kind_of_order_is_decided_in_this_method": true, "net_moment_μB_per_formula_unit": 0.0, "site_moments_μB": {"Ta": [0.14, -0.14], "Cr": [2.24, -2.24]}, "with_spin_orbit": {"sizes_of_spin_moments_μB": {"Cr": 2.24}}, "without_it_on_the_same_k_points": {"sizes_of_spin_moments_μB": {"Cr": 2.25}}, "list_of_orders": [{"order": "the ground state's order (spins opposed in all of the Cr–Cr pairs at 2.65 Å and none at 4.29 Å)", "energy_meV_per_magnetic_atom": -226}, {"order": "spins opposed in all of the Cr–Cr pairs at 2.65 Å and half at 4.29 Å", "energy_meV_per_magnetic_atom": -136}, {"order": "spins opposed in all of the Cr–Cr pairs at 2.65 Å and all at 4.29 Å", "energy_meV_per_magnetic_atom": -108}, {"order": "spins opposed in none of the Cr–Cr pairs at 2.65 Å and half at 4.29 Å (1.6 μB on Cr)", "energy_meV_per_magnetic_atom": -7.2}, {"order": "parallel spins (1.3 μB on Cr)", "energy_meV_per_magnetic_atom": 0}]}, "structure": {"cell": {"a": 6.246, "b": 3.675, "c": 7.53}, "sites": [["Ta", "4c", 0.0343, 0.25, 0.1731], ["Cr", "4c", 0.1383, 0.25, 0.5549], ["Si", "4c", 0.2597, 0.25, 0.8639]], "relaxed_in": "r²SCAN", "starting_structure": "a calculated one from the Alexandria database"}, "ground_state": {"method": "r²SCAN", "program": "dft", "energy_above_hull_meV_per_atom": 0}, "notes_on_the_results": {"notes": ["By their coarse meshes of k-points, the list's energies can be several meV off.", "Spins are opposed in all of the Cr–Cr pairs at 2.65 Å and in none at 3.68 Å. The spins form alternating (010) layers, 1.8 Å apart.", "This is the lowest state found from 31 collinear starts. The list's distances and energies, per Cr, are from rougher runs with fewer k-points, on one structure close to the final one. With the two compared states relaxed and with the full k-points, this state lies 126 meV per Cr below parallel spins. The list leaves out further states, from +11.7 up."]}}